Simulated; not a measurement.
{"formula": "PaHf2Se6", "space_group": "C2/m", "property": "plasma frequency and Fermi velocity", "method": {"name": "r²SCAN+rVV10", "program": "The DFT code and BoltzTraP2 26.3.1", "known_error": "In our tests on 28 metals, its plasma frequencies missed the measured ones by 13% in the median and were mostly too high, most of all in the magnets Fe and FeSn, at 1.7 and 2.6 times the measured."}, "notes": ["BoltzTraP2 interpolated the bands from 614 irreducible k-points. The sums over the Fermi surface are at 300 K, without spin–orbit coupling. The plasma frequency is Drude's, unscreened. All electrons are taken to have one mean free path λ, which isn't calculated. Correlations that make electrons heavier are left out.", "In reality an actinide's 5f bands are much changed by spin–orbit coupling and by correlation, which are left out, so these figures are only a rough guide wherever those bands reach the Fermi level.", "These are the figures of the magnetic order that is given, and can change much with that order.", "The remaining notes are on the crystal's structure and ground state.", "Few compounds of Pa have been made, so a missing competing phase is likelier than usual.", "A partly filled 5f shell has several states in r²SCAN, and a calculation can end in one that is up to 0.1 eV per atom above the lowest, with another gap and another ranking of the magnetic orders.", "r²SCAN puts the filled 5f levels of protactinium too high and the empty ones too low, which can close a gap, and then makes its magnetic order unreliable.", "r²SCAN+rVV10 can give a metal moments that are too large, or that the real one lacks, and can choose the wrong order."], "caution": "The crystal's structure or ground state is in some doubt; see the notes after the results.", "structure": {"cell": {"a": 16.809, "b": 3.837, "c": 7.784, "beta": 102.38}, "sites": [["Pa", "2a", 0, 0, 0], ["Hf", "4i", 0.3296, 0, 0.6552], ["Se", "4i", 0.172, 0, 0.1019], ["Se", "4i", 0.168, 0, 0.5842], ["Se", "4i", 0.492, 0, 0.7303]], "relaxed_in": "r²SCAN+rVV10", "starting_structure": "a calculated one from the Alexandria database"}, "values": {"plasma_frequency_eV": 1.17, "rms_fermi_velocity_1e5_m_per_s": 2.1, "resistivity_times_mean_free_path_1e-16_ohm_m2": 82.7, "lowest_plasma_frequency_eV": 0.78, "highest_plasma_frequency_eV": 1.56, "resistivity_times_mean_free_path_along_best_axis_1e-16_ohm_m2": 54.1, "resistivity_times_mean_free_path_along_worst_axis_1e-16_ohm_m2": 131, "spin_polarisation_of_current_percent": 41}, "ground_state": {"method": "r²SCAN+rVV10", "program": "dft", "energy_above_hull_meV_per_atom": 61, "magnetic_order": "ferromagnetic", "kind_of_order_is_decided_in_this_method": false}, "notes_on_the_results": {"notes": ["The plasma frequency is 1.56 eV along b, 1.05 along c and 0.78 normal to the bc plane, with a root mean square of 1.17.", "The resistivity times λ is 54.1 × 10⁻¹⁶ Ω m² along b, 98.5 along c and 131 normal to the bc plane, with a harmonic mean of 82.7.", "The mean plasma frequency is 0.99 eV for the majority spin and 0.64 eV for the minority spin, which add in squares. In these sums the two spins have 0.25 and 0.07 states per eV and atom, with root-mean-square velocities of 2.01 and 2.38 × 10⁵ m/s. With one relaxation time, the current's spin polarisation is 41%, in favour of the majority spin.", "The remaining notes are on the crystal's structure and ground state.", "The ground state's moments on protactinium are the spins alone, without the orbital moments that spin–orbit coupling brings. The real moments on protactinium, and their order, may be quite different, or they may vanish.", "The magnetic order is undecided, since the lowest states are too close to rank with confidence."]}, "run_times": {"this_property": ["r²SCAN+rVV10 single point with band energies, 5 runs (9 atoms, 560 k-points, spin-polarised): from 41 s (bands at 262 k-points) to 84 s (bands at 614 k-points) on 16 vCPUs (Intel Xeon), summing to 5.3 min.", "BoltzTraP2, band interpolation and Boltzmann transport, 3 runs (9 atoms): from 3 s (5 bands, 614 irreducible k-points) to 4 s (6 bands, 262 irreducible k-points) on 4 vCPUs (Intel Xeon), summing to 11 s.", "Together these used 86 vCPU-minutes."]}}